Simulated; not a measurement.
{"formula": "Y3ScO6", "space_group": "Ia-3", "property": "point defect", "of": {"defect": "interstitial Y"}, "method": {"name": "DD-RSH-CAM supercell at one k-point, with the atoms held where r²SCAN left them after a search in PBEsol, and corrected for its size", "program": "VASP 6.6.1, with our DFT code for the band gap and the permittivities, and pydefect 0.10.1 for the correction", "known_error": "This sort of defect wasn't checked systematically, but donors' levels deeper than 0.1 eV were 0.4 eV from measured ones on average, and anion vacancies' 0.2 eV."}, "notes": ["Charges from +3 to +1 were calculated, in a supercell of 80 atoms whose images lie 10.4 Å apart. There, at one mean-value k-point, away from Γ, VASP relaxed eight defect structures with PBEsol, and then, with r²SCAN, the best at each charge that the defect held. A relaxation stops, often at its first step in the second functional, once it is predicted to gain under 4 meV more in the first or 8 meV in the second, and that gain is counted. One that runs out of steps may have up to 50 meV left. The size correction (after Kumagai and Oba) uses a static permittivity of 14.5.", "Each charge's spin was chosen at a k-point that splits degenerate levels, and in PBEsol unless another came close there, so a higher one may be the true one. Only its likeliest places were calculated, so a lower one may have been missed. Only the nearest neighbours are listed, so longer bonds may be left out.", "In our tests on nine oxides of Zn, Cd or main-group metals, DD-RSH-CAM's gap was always wider than the measured one, by 0.7 eV on average. So this gap may be too wide, and levels may lie nearer one edge or both than is given.", "The remaining notes are on the crystal's structure and ground state.", "The gap in r²SCAN is typically 20 to 30% too narrow, by our tests."], "caution": "Some of these results are doubtful; see the notes after them.", "structure": {"cell": {"a": 10.421}, "sites": [["Y", "24d", 0.2856, 0, 0.25], ["Sc", "8a", 0, 0, 0], ["O", "48e", 0.0921, 0.1357, 0.6277]], "relaxed_in": "r²SCAN", "starting_structure": "an ordered model of a disordered alloy, made by putting other elements into a structure from the Materials Project or the Crystallography Open Database and relaxing it with the learned potential PET-OMat"}, "values": {"host_band_gap_eV": 6.72, "stable_charges": [3, 2, 1, 0], "further_charges_may_be_stable": true, "transition_levels": [{"charges": "+3/+2", "above_valence_band_eV": 4.5, "below_conduction_band_eV": 2.22}, {"charges": "+2/+1", "above_valence_band_eV": 5.49, "below_conduction_band_eV": 1.24}, {"charges": "+1/0", "above_valence_band_eV": null, "below_conduction_band_eV": null}]}, "ground_state": {"method": "r²SCAN", "program": "our DFT code", "energy_above_hull_meV_per_atom": 29, "magnetic_order": "none"}, "notes_on_the_results": {"notes": ["VASP then ran DD-RSH-CAM on three of the defect's structures and on the perfect cell, with the atoms held. Those are the states that were stable in r²SCAN or might become so, and the hybrid hasn't tested any other charge. The valence-band top is the perfect cell's highest level, moved by r²SCAN's step from its k-point to the true top, and the gap of 6.7 eV is DD-RSH-CAM's by our DFT code. DD-RSH-CAM's share of exact exchange falls from 100% at short range to 26% at long range, which is the inverse of the crystal's electronic permittivity, and is half way between at 0.3 Å.", "As the Fermi level rises through the gap, the defect's charge goes from +3 to +2, then +1, then 0. (+3/+2) lies 4.50 eV above the valence-band top and 2.22 eV below the conduction-band bottom. (+2/+1) lies 5.49 eV above the valence-band top and 1.24 eV below the conduction-band bottom. (+1/0) isn't settled: at a charge of 0, its electron might trap itself in so polar a crystal, and no distortion that would trap it was calculated. It isn't known whether the defect can turn negative.", "Counting from the valence-band top, the study from r²SCAN's energies, in HSE06's gap of 5.4 eV, has (+3/+2) at 3.43 eV; (+2/+1) at 4.31 eV; (+1/0) not settled. That puts (+3/+2) 1.94 eV and (+2/+1) 1.06 eV below HSE06's conduction-band bottom.", "At a charge of +3, it has 6 O at 2.20 to 2.31 Å. At a charge of +2, with one unpaired electron and 64% of the atoms' spin on one Sc, it has 6 O at 2.20 to 2.42 Å, and one Sc atom has moved 0.9 Å away from it. At a charge of +1, it has 6 O at 2.22 to 2.48 Å, and one Sc atom has moved 1.0 Å away from it.", "The remaining notes are on the crystal's structure and ground state.", "The crystal lies 29 meV per atom above another structure of this formula, one built by analogy with a form of Ho₃ScO₆, in space group R-3."]}, "run_times": {"this_property": ["Our DFT code, r²SCAN DFPT permittivity and Born charges with their ground state (40 atoms, 3×3×3 k-mesh, further k-points of its own for the field's response): 36 s on 16 vCPUs (AMD EPYC).", "Our DFT code, RPA@r²SCAN dielectric matrix at one q-point with its ground state (40 atoms, 1 k-point, 2,361 empty bands, 100 eV screening cutoff): 55 s on 16 vCPUs (AMD EPYC).", "Our DFT code, DD-RSH-CAM single point (40 atoms, 2×2×2 k-mesh): 84 s on 16 vCPUs (AMD EPYC).", "Our DFT code, DD-RSH-CAM's screened stand-in single point with band energies (40 atoms, 2×2×2 k-mesh, bands at 1 k-point): 2.3 min on 16 vCPUs (AMD EPYC).", "Our DFT code, r²SCAN single point (40 atoms, 3×3×3 k-mesh): 14 s on 4 vCPUs (Intel Xeon).", "Our DFT code, HSE06 single point with band energies (40 atoms, 2×2×2 k-mesh, bands at 1 k-point): 62 s on 16 vCPUs (AMD EPYC).", "Our DFT code, r²SCAN single point with band energies (40 atoms, 32 k-points, bands at 4 k-points): 19 s on 4 vCPUs (Intel Xeon).", "Our DFT code, r²SCAN DFPT Γ-point phonons, permittivity and Born charges with their ground state (40 atoms, 3×3×3 k-mesh, further k-points of its own for the field's response): 97 s on 16 vCPUs (AMD EPYC).", "pydefect, finite-size charge corrections, 14 runs: 2 to 3 s each on 4 vCPUs, summing to 32 s.", "Its runs, timed or not, include those on the perfect crystal, and the semilocal search for the defect's structures."]}}